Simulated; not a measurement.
{"material": "amorphous Ta₀.₆Hf₀.₄O₂.₃ on Ge₇Sn", "family": "amorphous insulators on silicon, germanium and other cubic channels", "design": {"channel": "Ge7Sn", "host": "Ta", "guest": "Hf", "share": 0.4, "nitrogen": 0}, "what": "one periodic stack of amorphous Ta₀.₆Hf₀.₄O₂.₃ and Ge₇Sn(001), with two interfaces", "formula": "Hf16Sn12Ta24Ge76O108", "method": "A stack is periodic, with two abrupt interfaces on Ge₇Sn(001), and has no native oxide, interlayer, hydrogen or fixed charge. The insulator has just enough extra anions to take the electrons of the faces' cut bonds. The channel is an unstrained, ordered cell of eight atoms, and not a random alloy. The insulator was melted and quenched between the faces by the learned potential PET-MAD, with every mass set to 25 u, under restraints that keep the channel whole, its back bonds free of anions, the anions apart and the film unpolarised. Then r²SCAN relaxed it for up to about eight steps at one k-point, with the channel's inner planes held, and lined up the two sides by the potentials at their atoms. The insulator's edges are medians over 6 cells of the glass alone, which PET-MAD quenched and r²SCAN relaxed. They are from PBE0 with 1/ε∞ of exact exchange, in one snapshot of PET-MAD's zero-point and 300 K vibrations. The channel's edges are HSE06's at r²SCAN's lattice, with the valence edge raised as spin–orbit coupling raises r²SCAN's. The code is our DFT code, but for the channel's lattice and spin–orbit shift and the glass's ε∞, which are VASP's.", "check_against_measurements": {"summary": "This method failed its check, against internal photoemission from one group on 12 channels and photoemission from seven groups on silicon. Between channels, a change in the insulator's conduction edge over the channel's valence edge was 0.68 eV off (root mean square), where 0.5 was allowed and predicting no change gives 0.70. A change of insulator was 0.69 eV off for electrons, against 0.64, and 0.87 for holes, against 0.92. Without silica, both were about twice as far off as predicting no change. Against internal photoemission, the conduction edges of insulators other than silica lay 0.5 eV too low on silicon, on average, and 0.5 eV too high on germanium. Barriers for holes were 0.7 eV too high on average, and Al₂O₃'s and HfO₂'s on silicon 0.9 to 2.3 eV too high. Nine of the alloy channels weren't compared, SiGe among them. The channel's gap, which the barrier for electrons subtracts, is unchecked, as are the density, the permittivity and the bonds.", "properties": {}}, "caveats": ["The potential feels no long-range field, and it sets where the ions near the interface end up, and so the interface's dipole. Melting eight pairs again in r²SCAN moved their mean barriers by up to 0.7 eV, and the standard errors leave that out.", "A stack has a gap if r²SCAN gives it over 0.3 eV at its one k-point. The others are averaged in, and the mean is unsound if they are the majority.", "By our own rule, a cell is partly crystallised if its cations' strongest Bragg peak is over half a perfect crystal's. Glassy ones have 0.15 to 0.4 of it, and some lie between.", "The hybrid's gaps of these glasses can miss those of real films by about 2 eV either way. Silica's is 9.9 eV against a measured 8.9 (Afanas'ev and Stesmans, 2000)."], "caution": "Some of these results are doubtful; see the notes after them.", "this_stack": {"electron_barrier_ev": 1.908, "hole_barrier_ev": 3.705, "r2scan_gap_at_one_k_point_ev": 0.501}, "mean_of_all_stacks": {"electron_barrier_ev": 2.218, "hole_barrier_ev": 3.394, "percent_with_a_gap": 80.0}, "partly_crystallised": false, "strongest_bragg_peak_of_the_cations": 0.274, "mean_atom_of_the_channel_faces": {"bonds_to_insulator_anions": 2.188, "bonds_to_insulator_cations": 0.062, "bonds_along_the_face": 0.0, "share_with_under_four_bonds": 0.0}, "largest_force_left_ev_angstrom": 0.218, "quench_ps": 14.1, "structure_from_learned_potential": {"lattice_angstrom": [[11.592, 0.0, 0.0], [0.0, 11.592, 0.0], [0.0, 0.0, 33.485]], "sites_fractional": [["Ge", 0.991, 0.9692, 0.4369], ["Ge", 0.2665, 0.2995, 0.4379], ["Ge", 0.9589, 0.48, 0.4382], ["Ge", 0.2474, 0.7805, 0.4342], ["Ge", 0.4589, 0.9748, 0.4398], ["Ge", 0.7525, 0.2843, 0.4356], ["Ge", 0.482, 0.4911, 0.4453], ["Ge", 0.7559, 0.8245, 0.4495], ["Ge", 0.1146, 0.3865, 0.3935], ["Sn", 0.3694, 0.1364, 0.3944], ["Ge", 0.1207, 0.8787, 0.3871], ["Sn", 0.3718, 0.628, 0.3953], ["Ge", 0.6166, 0.3909, 0.3929], ["Sn", 0.8704, 0.1258, 0.396], ["Ge", 0.6145, 0.8769, 0.3939], ["Sn", 0.85, 0.647, 0.3983], ["Ge", 0.0034, 0.2512, 0.3489], ["Ge", 0.2475, 0.0027, 0.3468], ["Ge", 0.9976, 0.7477, 0.3479], ["Ge", 0.2438, 0.4992, 0.3482], ["Ge", 0.5055, 0.2567, 0.3484], ["Ge", 0.7427, 0.9973, 0.3488], ["Ge", 0.5027, 0.7505, 0.348], ["Ge", 0.7474, 0.5032, 0.3482], ["Ge", 0.125, 0.125, 0.3043], ["Ge", 0.375, 0.375, 0.3043], ["Ge", 0.125, 0.625, 0.3043], ["Ge", 0.375, 0.875, 0.3043], ["Ge", 0.625, 0.125, 0.3043], ["Ge", 0.875, 0.375, 0.3043], ["Ge", 0.625, 0.625, 0.3043], ["Ge", 0.875, 0.875, 0.3043], ["Ge", 0.0041, 0.9959, 0.2625], ["Ge", 0.2459, 0.2541, 0.2625], ["Ge", 0.0041, 0.4959, 0.2625], ["Ge", 0.2459, 0.7541, 0.2625], ["Ge", 0.5041, 0.9959, 0.2625], ["Ge", 0.7459, 0.2541, 0.2625], ["Ge", 0.5041, 0.4959, 0.2625], ["Ge", 0.7459, 0.7541, 0.2625], ["Ge", 0.125, 0.375, 0.2178], ["Sn", 0.375, 0.125, 0.2178], ["Ge", 0.125, 0.875, 0.2178], ["Sn", 0.375, 0.625, 0.2178], ["Ge", 0.625, 0.375, 0.2178], ["Sn", 0.875, 0.125, 0.2178], ["Ge", 0.625, 0.875, 0.2178], ["Sn", 0.875, 0.625, 0.2178], ["Ge", 0.0041, 0.2541, 0.1731], ["Ge", 0.2459, 0.9959, 0.1731], ["Ge", 0.0041, 0.7541, 0.1731], ["Ge", 0.2459, 0.4959, 0.1731], ["Ge", 0.5041, 0.2541, 0.1731], ["Ge", 0.7459, 0.9959, 0.1731], ["Ge", 0.5041, 0.7541, 0.1731], ["Ge", 0.7459, 0.4959, 0.1731], ["Ge", 0.125, 0.125, 0.1313], ["Ge", 0.375, 0.375, 0.1313], ["Ge", 0.125, 0.625, 0.1313], ["Ge", 0.375, 0.875, 0.1313], ["Ge", 0.625, 0.125, 0.1313], ["Ge", 0.875, 0.375, 0.1313], ["Ge", 0.625, 0.625, 0.1313], ["Ge", 0.875, 0.875, 0.1313], ["Ge", 0.0075, 0.9968, 0.0885], ["Ge", 0.239, 0.26, 0.089], ["Ge", 0.9938, 0.5125, 0.087], ["Ge", 0.2578, 0.7456, 0.0906], ["Ge", 0.4937, 0.0106, 0.0915], ["Ge", 0.7546, 0.248, 0.0897], ["Ge", 0.5021, 0.5012, 0.0882], ["Ge", 0.7484, 0.7534, 0.0882], ["Ge", 0.122, 0.3904, 0.0454], ["Sn", 0.3791, 0.1488, 0.0429], ["Ge", 0.1501, 0.883, 0.0502], ["Sn", 0.3638, 0.6107, 0.0387], ["Ge", 0.6411, 0.385, 0.0499], ["Sn", 0.8868, 0.128, 0.0413], ["Ge", 0.6168, 0.884, 0.0531], ["Sn", 0.8745, 0.6409, 0.0347], ["Ge", 0.9698, 0.3052, 0.0009], ["Ge", 0.2795, 0.9858, 0.0033], ["Ge", 0.0441, 0.7731, 0.001], ["Ge", 0.2689, 0.4232, 0.9907], ["Ge", 0.5412, 0.2601, 0.0029], ["Ge", 0.7233, 0.0104, 0.0065], ["Ge", 0.4849, 0.784, 0.008], ["Ge", 0.7402, 0.4901, 0.9948], ["Ta", 0.6374, 0.0468, 0.8296], ["O", 0.8272, 0.7445, 0.9233], ["O", 0.546, 0.9426, 0.9052], ["Ta", 0.2387, 0.6397, 0.9148], ["O", 0.5272, 0.7709, 0.7346], ["Ta", 0.8553, 0.8797, 0.7524], ["O", 0.3146, 0.0392, 0.887], ["Ta", 0.3765, 0.4258, 0.7504], ["Hf", 0.4985, 0.4368, 0.9294], ["O", 0.4782, 0.9333, 0.5998], ["O", 0.378, 0.1995, 0.8318], ["Ta", 0.6337, 0.4266, 0.7205], ["O", 0.7295, 0.5518, 0.5451], ["O", 0.1921, 0.2132, 0.8829], ["Ta", 0.0706, 0.6216, 0.8336], ["O", 0.1779, 0.7211, 0.6913], ["Ta", 0.6756, 0.0818, 0.5039], ["O", 0.6168, 0.7045, 0.8853], ["Hf", 0.6137, 0.1152, 0.927], ["O", 0.1182, 0.7271, 0.9549], ["O", 0.5875, 0.7607, 0.9694], ["O", 0.7377, 0.1602, 0.6801], ["Hf", 0.4114, 0.7396, 0.7744], ["Ta", 0.1876, 0.2293, 0.7536], ["O", 0.046, 0.7374, 0.6285], ["Ta", 0.1081, 0.8472, 0.5908], ["Hf", 0.2487, 0.3714, 0.8541], ["O", 0.6232, 0.608, 0.8108], ["O", 0.0484, 0.5662, 0.7326], ["O", 0.9652, 0.9, 0.7926], ["O", 0.6445, 0.5083, 0.9547], ["Ta", 0.0603, 0.4341, 0.7018], ["O", 0.5837, 0.1686, 0.8674], ["O", 0.9638, 0.8981, 0.8785], ["O", 0.3567, 0.5875, 0.7611], ["Hf", 0.9026, 0.1081, 0.5825], ["O", 0.2727, 0.6042, 0.5273], ["O", 0.8121, 0.1085, 0.5304], ["Hf", 0.7283, 0.134, 0.7416], ["Ta", 0.9758, 0.7982, 0.919], ["O", 0.2923, 0.9322, 0.8262], ["O", 0.2164, 0.0519, 0.9606], ["O", 0.9392, 0.3593, 0.8673], ["O", 0.3788, 0.9128, 0.6801], ["O", 0.2159, 0.3987, 0.7309], ["O", 0.7036, 0.7367, 0.487], ["Hf", 0.1168, 0.5682, 0.6196], ["O", 0.8977, 0.7162, 0.7435], ["O", 0.8622, 0.3728, 0.4576], ["Ta", 0.9123, 0.2528, 0.9089], ["O", 0.0799, 0.5348, 0.5645], ["O", 0.54, 0.5517, 0.4884], ["O", 0.2752, 0.0658, 0.538], ["O", 0.4984, 0.0264, 0.4885], ["O", 0.0934, 0.0281, 0.8324], ["O", 0.9715, 0.8785, 0.9692], ["O", 0.8301, 0.2579, 0.6038], ["Ta", 0.2917, 0.1716, 0.9303], ["O", 0.2548, 0.2786, 0.9723], ["Hf", 0.6686, 0.8266, 0.9253], ["O", 0.1941, 0.2451, 0.4819], ["O", 0.568, 0.2866, 0.9506], ["O", 0.8435, 0.4517, 0.7936], ["O", 0.1644, 0.2578, 0.8123], ["O", 0.0286, 0.5242, 0.4834], ["O", 0.9785, 0.5553, 0.6627], ["O", 0.2217, 0.5215, 0.9532], ["O", 0.4115, 0.5825, 0.9059], ["O", 0.9088, 0.8491, 0.4547], ["Hf", 0.0018, 0.6988, 0.6937], ["O", 0.1613, 0.7241, 0.4731], ["O", 0.3609, 0.3394, 0.9013], ["O", 0.3684, 0.4154, 0.8147], ["O", 0.6125, 0.0175, 0.7271], ["O", 0.1472, 0.7347, 0.8058], ["O", 0.8857, 0.0494, 0.7297], ["Ta", 0.8008, 0.2878, 0.6566], ["O", 0.6629, 0.7837, 0.5654], ["O", 0.3724, 0.3896, 0.461], ["O", 0.6155, 0.1785, 0.7931], ["O", 0.0287, 0.9774, 0.5795], ["O", 0.1119, 0.9325, 0.7309], ["O", 0.0172, 0.2644, 0.9524], ["Hf", 0.1524, 0.9077, 0.7896], ["O", 0.3069, 0.7841, 0.9055], ["O", 0.9556, 0.1054, 0.6453], ["O", 0.7523, 0.0045, 0.8671], ["O", 0.0861, 0.463, 0.8185], ["Hf", 0.4199, 0.9655, 0.5445], ["O", 0.5956, 0.0316, 0.5519], ["O", 0.5244, 0.9376, 0.8254], ["O", 0.2154, 0.5437, 0.8685], ["O", 0.4213, 0.4357, 0.9846], ["O", 0.4394, 0.126, 0.9416], ["O", 0.769, 0.0167, 0.7912], ["O", 0.1583, 0.4381, 0.657], ["O", 0.1142, 0.1504, 0.7096], ["O", 0.7223, 0.9707, 0.4686], ["Hf", 0.5157, 0.3009, 0.8253], ["O", 0.3372, 0.8902, 0.4559], ["Ta", 0.956, 0.3489, 0.8064], ["Ta", 0.5298, 0.608, 0.856], ["Hf", 0.7826, 0.6275, 0.7831], ["Hf", 0.5434, 0.895, 0.6958], ["O", 0.4955, 0.6204, 0.5694], ["Ta", 0.0107, 0.0311, 0.6885], ["Ta", 0.1112, 0.625, 0.5165], ["O", 0.0416, 0.1861, 0.5505], ["O", 0.6851, 0.4007, 0.6662], ["Ta", 0.6261, 0.6462, 0.5283], ["O", 0.0671, 0.0206, 0.481], ["O", 0.7277, 0.3074, 0.7382], ["Ta", 0.3567, 0.693, 0.5639], ["O", 0.1331, 0.9405, 0.656], ["O", 0.7361, 0.8, 0.7777], ["O", 0.0322, 0.3233, 0.754], ["O", 0.7639, 0.2122, 0.9226], ["O", 0.226, 0.0793, 0.7764], ["Ta", 0.1423, 0.1257, 0.5145], ["O", 0.0743, 0.6824, 0.8882], ["O", 0.4286, 0.8045, 0.5283], ["Ta", 0.2439, 0.1045, 0.8378], ["O", 0.423, 0.7236, 0.8357], ["O", 0.9325, 0.3388, 0.6837], ["O", 0.6232, 0.1244, 0.9934], ["O", 0.9014, 0.1949, 0.8111], ["O", 0.35, 0.2565, 0.7525], ["O", 0.2929, 0.8425, 0.7523], ["O", 0.5566, 0.4391, 0.8668], ["O", 0.267, 0.6451, 0.6096], ["O", 0.0626, 0.7589, 0.5461], ["O", 0.5402, 0.392, 0.7721], ["O", 0.9173, 0.6487, 0.825], ["O", 0.4704, 0.4436, 0.7049], ["O", 0.6456, 0.8591, 0.6518], ["O", 0.9257, 0.87, 0.6952], ["O", 0.7218, 0.976, 0.9537], ["Hf", 0.403, 0.8925, 0.8718], ["Ta", 0.2314, 0.8689, 0.6961], ["O", 0.9584, 0.1205, 0.8868], ["Ta", 0.644, 0.9099, 0.5969], ["O", 0.6665, 0.2233, 0.4754], ["O", 0.7819, 0.9945, 0.5998], ["O", 0.8571, 0.3946, 0.9795], ["Hf", 0.9139, 0.0302, 0.8373], ["O", 0.707, 0.5605, 0.7336], ["O", 0.3843, 0.8842, 0.9864], ["O", 0.2669, 0.8533, 0.5778]]}, "structure_after_r2scan": {"lattice_angstrom": [[11.592, 0.0, 0.0], [0.0, 11.592, 0.0], [0.0, 0.0, 33.485]], "sites_fractional": [["Ge", 0.9894, 0.9627, 0.4331], ["Ge", 0.2608, 0.2931, 0.4354], ["Ge", 0.9599, 0.4681, 0.4311], ["Ge", 0.2481, 0.7765, 0.4312], ["Ge", 0.4589, 0.9705, 0.4333], ["Ge", 0.7521, 0.2746, 0.4334], ["Ge", 0.4814, 0.4807, 0.4385], ["Ge", 0.7526, 0.8152, 0.4421], ["Ge", 0.1149, 0.3799, 0.39], ["Sn", 0.3651, 0.1346, 0.3926], ["Ge", 0.1199, 0.8737, 0.3851], ["Sn", 0.3714, 0.6251, 0.3935], ["Ge", 0.6177, 0.3818, 0.3909], ["Sn", 0.8693, 0.1195, 0.3947], ["Ge", 0.6126, 0.8758, 0.3906], ["Sn", 0.8486, 0.6389, 0.3974], ["Ge", 0.0015, 0.2465, 0.3471], ["Ge", 0.2452, 0.9996, 0.3454], ["Ge", 0.9945, 0.7431, 0.3468], ["Ge", 0.2433, 0.4976, 0.3465], ["Ge", 0.5037, 0.2533, 0.3467], ["Ge", 0.741, 0.9955, 0.3467], ["Ge", 0.5012, 0.7486, 0.3461], ["Ge", 0.7455, 0.4997, 0.3468], ["Ge", 0.125, 0.125, 0.3043], ["Ge", 0.375, 0.375, 0.3043], ["Ge", 0.125, 0.625, 0.3043], ["Ge", 0.375, 0.875, 0.3043], ["Ge", 0.625, 0.125, 0.3043], ["Ge", 0.875, 0.375, 0.3043], ["Ge", 0.625, 0.625, 0.3043], ["Ge", 0.875, 0.875, 0.3043], ["Ge", 0.0041, 0.9959, 0.2625], ["Ge", 0.2459, 0.2541, 0.2625], ["Ge", 0.0041, 0.4959, 0.2625], ["Ge", 0.2459, 0.7541, 0.2625], ["Ge", 0.5041, 0.9959, 0.2625], ["Ge", 0.7459, 0.2541, 0.2625], ["Ge", 0.5041, 0.4959, 0.2625], ["Ge", 0.7459, 0.7541, 0.2625], ["Ge", 0.125, 0.375, 0.2178], ["Sn", 0.375, 0.125, 0.2178], ["Ge", 0.125, 0.875, 0.2178], ["Sn", 0.375, 0.625, 0.2178], ["Ge", 0.625, 0.375, 0.2178], ["Sn", 0.875, 0.125, 0.2178], ["Ge", 0.625, 0.875, 0.2178], ["Sn", 0.875, 0.625, 0.2178], ["Ge", 0.0041, 0.2541, 0.1731], ["Ge", 0.2459, 0.9959, 0.1731], ["Ge", 0.0041, 0.7541, 0.1731], ["Ge", 0.2459, 0.4959, 0.1731], ["Ge", 0.5041, 0.2541, 0.1731], ["Ge", 0.7459, 0.9959, 0.1731], ["Ge", 0.5041, 0.7541, 0.1731], ["Ge", 0.7459, 0.4959, 0.1731], ["Ge", 0.125, 0.125, 0.1313], ["Ge", 0.375, 0.375, 0.1313], ["Ge", 0.125, 0.625, 0.1313], ["Ge", 0.375, 0.875, 0.1313], ["Ge", 0.625, 0.125, 0.1313], ["Ge", 0.875, 0.375, 0.1313], ["Ge", 0.625, 0.625, 0.1313], ["Ge", 0.875, 0.875, 0.1313], ["Ge", 0.0091, 0.9944, 0.0884], ["Ge", 0.2403, 0.2544, 0.089], ["Ge", 0.9975, 0.5065, 0.0864], ["Ge", 0.2593, 0.7423, 0.0895], ["Ge", 0.4987, 0.0045, 0.0915], ["Ge", 0.7541, 0.2475, 0.0897], ["Ge", 0.5031, 0.5013, 0.0879], ["Ge", 0.751, 0.7502, 0.0879], ["Ge", 0.1197, 0.3786, 0.0445], ["Sn", 0.3796, 0.1376, 0.0434], ["Ge", 0.1483, 0.8767, 0.0489], ["Sn", 0.3678, 0.6092, 0.0365], ["Ge", 0.6395, 0.3815, 0.0492], ["Sn", 0.8827, 0.1219, 0.041], ["Ge", 0.6156, 0.8739, 0.0518], ["Sn", 0.8751, 0.6323, 0.0334], ["Ge", 0.9682, 0.2939, 0.9998], ["Ge", 0.2814, 0.976, 0.0029], ["Ge", 0.0459, 0.7624, 0.9996], ["Ge", 0.2747, 0.4168, 0.9938], ["Ge", 0.5292, 0.263, 0.0039], ["Ge", 0.7174, 0.0061, 0.0079], ["Ge", 0.4899, 0.7799, 0.003], ["Ge", 0.742, 0.4795, 0.9929], ["Ta", 0.6351, 0.0186, 0.8375], ["O", 0.825, 0.7276, 0.9174], ["O", 0.5566, 0.9581, 0.8994], ["Ta", 0.2454, 0.6202, 0.9138], ["O", 0.5072, 0.7235, 0.7339], ["Ta", 0.881, 0.8338, 0.7485], ["O", 0.3196, 0.021, 0.8884], ["Ta", 0.3868, 0.3804, 0.7471], ["Hf", 0.5032, 0.4223, 0.9275], ["O", 0.4687, 0.9128, 0.5921], ["O", 0.3794, 0.1734, 0.8315], ["Ta", 0.6491, 0.3856, 0.7216], ["O", 0.7458, 0.549, 0.5299], ["O", 0.1931, 0.1932, 0.8818], ["Ta", 0.0884, 0.5921, 0.8323], ["O", 0.1956, 0.7017, 0.6868], ["Ta", 0.6793, 0.066, 0.4989], ["O", 0.5813, 0.7322, 0.8817], ["Hf", 0.6143, 0.1142, 0.9312], ["O", 0.1208, 0.7077, 0.9539], ["O", 0.5901, 0.7688, 0.963], ["O", 0.7383, 0.1199, 0.6841], ["Hf", 0.3796, 0.6883, 0.7686], ["Ta", 0.1911, 0.1932, 0.7521], ["O", 0.0632, 0.6995, 0.6232], ["Ta", 0.0932, 0.8059, 0.5815], ["Hf", 0.2535, 0.3469, 0.8515], ["O", 0.6622, 0.5897, 0.8194], ["O", 0.0816, 0.5293, 0.7251], ["O", 0.9691, 0.8636, 0.7953], ["O", 0.648, 0.5, 0.9518], ["Ta", 0.0783, 0.3947, 0.695], ["O", 0.5948, 0.1605, 0.8694], ["O", 0.983, 0.87, 0.8773], ["O", 0.3374, 0.5369, 0.7503], ["Hf", 0.8981, 0.0777, 0.5797], ["O", 0.2782, 0.5803, 0.5185], ["O", 0.8167, 0.0795, 0.5272], ["Hf", 0.723, 0.0907, 0.7463], ["Ta", 0.9795, 0.7695, 0.9173], ["O", 0.2931, 0.906, 0.829], ["O", 0.2143, 0.0418, 0.9606], ["O", 0.9533, 0.3291, 0.8647], ["O", 0.3816, 0.8944, 0.68], ["O", 0.2284, 0.3452, 0.7214], ["O", 0.6852, 0.7507, 0.4831], ["Hf", 0.1333, 0.5291, 0.613], ["O", 0.9294, 0.6741, 0.7424], ["O", 0.8667, 0.3619, 0.4522], ["Ta", 0.9185, 0.2297, 0.9078], ["O", 0.0929, 0.5104, 0.5577], ["O", 0.5455, 0.5447, 0.4801], ["O", 0.2787, 0.0401, 0.5317], ["O", 0.5055, 0.0156, 0.4822], ["O", 0.0945, 0.0061, 0.8313], ["O", 0.9701, 0.8581, 0.9652], ["O", 0.8213, 0.2208, 0.603], ["Ta", 0.2885, 0.1627, 0.9314], ["O", 0.2518, 0.2746, 0.9706], ["Hf", 0.6818, 0.832, 0.9196], ["O", 0.1931, 0.2363, 0.4801], ["O", 0.5769, 0.2794, 0.9518], ["O", 0.8624, 0.421, 0.791], ["O", 0.1663, 0.2274, 0.81], ["O", 0.041, 0.5047, 0.4753], ["O", 0.9974, 0.5192, 0.6576], ["O", 0.2345, 0.5054, 0.9522], ["O", 0.4208, 0.5682, 0.9056], ["O", 0.9067, 0.8413, 0.4485], ["Hf", 0.0226, 0.6604, 0.6896], ["O", 0.1637, 0.7172, 0.4704], ["O", 0.3663, 0.3224, 0.8983], ["O", 0.3694, 0.3832, 0.8104], ["O", 0.6042, 0.9813, 0.7299], ["O", 0.1705, 0.7009, 0.8027], ["O", 0.8815, 0.0007, 0.7299], ["Ta", 0.8125, 0.2368, 0.6577], ["O", 0.6594, 0.7592, 0.565], ["O", 0.3713, 0.3821, 0.4557], ["O", 0.6098, 0.143, 0.7962], ["O", 0.0174, 0.9429, 0.5809], ["O", 0.1002, 0.8929, 0.7324], ["O", 0.0185, 0.2447, 0.9521], ["Hf", 0.1536, 0.8813, 0.7906], ["O", 0.3125, 0.7634, 0.9024], ["O", 0.9429, 0.0812, 0.6468], ["O", 0.7592, 0.9523, 0.8703], ["O", 0.1019, 0.4341, 0.817], ["Hf", 0.4265, 0.9445, 0.5354], ["O", 0.6001, 0.0024, 0.5459], ["O", 0.5218, 0.915, 0.8251], ["O", 0.2283, 0.5208, 0.8672], ["O", 0.4291, 0.405, 0.9843], ["O", 0.437, 0.1232, 0.9427], ["O", 0.7659, 0.9926, 0.7982], ["O", 0.169, 0.3928, 0.6481], ["O", 0.1107, 0.1109, 0.7097], ["O", 0.7294, 0.9723, 0.4591], ["Hf", 0.5198, 0.2735, 0.8266], ["O", 0.34, 0.8862, 0.4523], ["Ta", 0.9719, 0.3138, 0.8045], ["Ta", 0.5396, 0.5966, 0.856], ["Hf", 0.7999, 0.5914, 0.7826], ["Hf", 0.5391, 0.8574, 0.699], ["O", 0.5014, 0.5893, 0.5603], ["Ta", 0.0074, 0.9972, 0.687], ["Ta", 0.1142, 0.6047, 0.5094], ["O", 0.045, 0.1535, 0.5499], ["O", 0.7045, 0.3573, 0.6684], ["Ta", 0.6291, 0.6364, 0.5206], ["O", 0.0703, 0.0098, 0.4768], ["O", 0.735, 0.2653, 0.7423], ["Ta", 0.3616, 0.6611, 0.5568], ["O", 0.1329, 0.9233, 0.6575], ["O", 0.7491, 0.7653, 0.7664], ["O", 0.0447, 0.2943, 0.7516], ["O", 0.768, 0.2022, 0.9208], ["O", 0.2295, 0.0446, 0.776], ["Ta", 0.1466, 0.1104, 0.5111], ["O", 0.0822, 0.6528, 0.887], ["O", 0.432, 0.7802, 0.5231], ["Ta", 0.2463, 0.077, 0.8388], ["O", 0.425, 0.6667, 0.8257], ["O", 0.9451, 0.3019, 0.6814], ["O", 0.6164, 0.1185, 0.9956], ["O", 0.9136, 0.1629, 0.8088], ["O", 0.3557, 0.2152, 0.7516], ["O", 0.2922, 0.8265, 0.7515], ["O", 0.5593, 0.4246, 0.866], ["O", 0.2845, 0.6008, 0.6033], ["O", 0.0335, 0.7265, 0.5376], ["O", 0.5481, 0.3627, 0.7727], ["O", 0.9356, 0.6198, 0.8231], ["O", 0.4878, 0.3926, 0.7034], ["O", 0.6262, 0.8369, 0.65], ["O", 0.9339, 0.8277, 0.6896], ["O", 0.7209, 0.9739, 0.9546], ["Hf", 0.4108, 0.8789, 0.8735], ["Ta", 0.2337, 0.8516, 0.6961], ["O", 0.9535, 0.0917, 0.887], ["Ta", 0.6342, 0.8868, 0.595], ["O", 0.6729, 0.2148, 0.4752], ["O", 0.7729, 0.9702, 0.5982], ["O", 0.8593, 0.3852, 0.9772], ["Hf", 0.915, 0.9975, 0.8378], ["O", 0.7186, 0.5229, 0.7349], ["O", 0.3847, 0.8784, 0.9825], ["O", 0.2493, 0.8068, 0.5691]]}, "definitions": "The barrier for holes is the channel's valence edge less the insulator's, and that for electrons is the insulator's conduction edge less the channel's. By our own rule, the glass's valence edge passes over one filled level for every 20 anions, which in oxides usually puts it 0.2 to 0.7 eV under the highest, and with nitrogen can put it further. Its conduction edge passes over up to as many empty levels that are spread over fewer than ten atoms.", "notes_on_the_results": {"caveats": ["The channel has next to no gap in this calculation, and any that the real one has would lower the barrier for electrons."]}, "run_times": ["r²SCAN and HSE06 on the channel's crystal in our DFT code (8 atoms): 55 s on 16 vCPUs (Intel Xeon).", "melt, quench and vibrations of the glass with PET-MAD, 6 runs (99 atoms): 2,014 to 2,420 s each on 4 vCPUs (AMD EPYC).", "r²SCAN relaxation of the glass in our DFT code, 6 runs (99 atoms): 110 to 450 s each on 16 vCPUs (AMD EPYC, Intel Xeon).", "levels of the glass in our DFT code, once with HSE06 and twice with dielectric-dependent PBE0, 6 runs (99 atoms): 310 to 580 s each on 16 vCPUs (AMD EPYC, Intel Xeon).", "melt and quench of the insulator on the channel with PET-MAD, 10 runs (236 atoms): 723 to 1,510 s each on 16 vCPUs (AMD EPYC).", "r²SCAN relaxation of the stack in our DFT code, 10 runs (236 atoms): 329 to 1,243 s each on 16 vCPUs (Intel Xeon)."]}